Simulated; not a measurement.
{"formula": "CaRuAsF", "space_group": "P4/nmm", "property": "Mössbauer parameters", "of": {"nucleus": "99Ru"}, "method": {"name": "r²SCAN", "program": "dft", "known_error": "In our tests its isomer shifts missed 11 measured ones by 0.06 mm/s on average, of a range of 1.9."}, "notes": ["The parameters are for atoms at rest. Velocities are for the γ ray of 89.4 keV. The coupling is eQVzz, for the excited level's tabulated quadrupole moment Q of +231 mb (Stone, IAEA, INDC(NDS)-0833, 2021).", "The isomer shift is against Ru metal, from the density at the nucleus by a straight line that is fitted to the measured shifts of 11 sites. Four of those are complex ions, which we calculated in salts of our own choice. We haven't compared this nucleus's calculated couplings with measured ones."], "values": {"sites": {"Ru": {"isomer_shift_mm_per_s": -0.48, "quadrupole_coupling_mm_per_s": 0.36, "Vzz_1e21_V_per_m2": 4.7, "asymmetry": 0, "Vzz_axis": "along c"}}}, "structure": {"origin_choice": 2, "cell": {"a": 4.053, "c": 8.082}, "sites": [["Ca", "2c", 0.25, 0.25, 0.3492], ["Ru", "2a", 0.75, 0.25, 0], ["As", "2c", 0.25, 0.25, 0.8367], ["F", "2b", 0.75, 0.25, 0.5]], "relaxed_in": "r²SCAN", "starting_structure": "a calculated one, made by putting other elements into a structure from the Materials Project or the Crystallography Open Database and relaxing it with the learned potential PET-OMat"}, "ground_state": {"method": "r²SCAN", "program": "dft", "energy_above_hull_meV_per_atom": 0, "magnetic_order": "none"}, "notes_on_the_results": {"notes": ["By Löwdin's projections, Ru's d orbitals hold 7.52 electrons, and dxy + dx²−y² − (dxz + dyz)/2 − dz² is −0.24, with z along the axis of Vzz. These counts move charge from anions to cations, so they compare only between sites with like neighbours, and to about 0.03 electron. A positive imbalance makes Vzz more positive, but uneven p orbitals, which aren't counted, often outweigh it."]}, "run_times": {"this_property": ["r²SCAN single point with electric field gradients (8 atoms, 2,744 k-points): 13 s on 16 vCPUs (AMD EPYC).", "r²SCAN single point with electric field gradients (8 atoms, 1,440 k-points): 28 s on 4 vCPUs (AMD EPYC).", "r²SCAN single point (8 atoms, 648 k-points): 16 s on 4 vCPUs (AMD EPYC).", "Together these used 6.4 vCPU-minutes."]}}